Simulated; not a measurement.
{"formula": "ZnGeAs2", "space_group": "P-4m2", "property": "electric field gradients and quadrupole couplings", "method": {"name": "r²SCAN", "program": "dft", "known_error": "In our tests on 74 crystals, 83 quadrupole couplings of various elements lay typically 10% from the measured ones, and within 25% four times in five, though small ones can be far off."}, "notes": ["The gradients are for atoms at rest. Vzz is the tensor's principal value of largest size. A coupling is the size of eQVzz/h, for the isotope's tabulated quadrupole moment Q (Stone, IAEA, INDC(NDS)-0833, 2021)."], "caution": "Some of these results are doubtful; see the notes after them.", "structure": {"cell": {"a": 3.98, "c": 5.685}, "sites": [["Zn", "1a", 0, 0, 0], ["Ge", "1c", 0.5, 0.5, 0.5], ["As", "2g", 0, 0.5, 0.2435]], "relaxed_in": "r²SCAN", "starting_structure": "a calculated one from the Materials Project"}, "values": {"sites": {"Zn": {"Vzz_1e21_V_per_m2": -0.79, "asymmetry": 0.0, "isotope": "67Zn", "quadrupole_coupling_size_MHz": 2.34, "highest_NQR_line_MHz": 0.703}, "Ge": {"Vzz_1e21_V_per_m2": 0.0}, "As": {"Vzz_1e21_V_per_m2": -21.5, "asymmetry": 0.64, "Vzz_axis": "at right angles to c", "isotope": "75As", "quadrupole_coupling_size_MHz": 162, "highest_NQR_line_MHz": 86.4}}}, "ground_state": {"method": "r²SCAN", "program": "dft", "energy_above_hull_meV_per_atom": 27, "magnetic_order": "none"}, "notes_on_the_results": {"notes": ["By Löwdin's projections, As's p orbital along the axis of Vzz holds 1.60 electrons, and the two across it 1.16 each on average. These counts move charge from anions to cations, so they compare only between sites with like neighbours, and to about 0.03 electron. In our tests such counts followed large changes of a gradient, but not always those of about 10%.", "At Ge, Vzz is under 0.005 in size, and is counted as zero.", "At Zn, a coarser mesh of k-points may change the gradient by up to a quarter, or by 0.04 × 10²¹ V/m² where it is small.", "The remaining notes are on the crystal's structure and ground state.", "The crystal lies 27 meV per atom above another structure of this formula, a measured one (COD 2310650) in space group I-42d.", "The ground state's bands, in r²SCAN, touch or overlap only slightly, and that functional can close a real gap."]}, "run_times": {"this_property": ["r²SCAN single point with electric field gradients (4 atoms, 10,976 k-points): 25 s on 16 vCPUs (AMD EPYC).", "r²SCAN single point with electric field gradients (4 atoms, 4,356 k-points): 39 s on 4 vCPUs (AMD EPYC).", "r²SCAN single point (4 atoms, 2,304 k-points): 26 s on 4 vCPUs (AMD EPYC).", "Together these used 11 vCPU-minutes."]}}